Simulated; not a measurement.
{"formula": "TbGa", "space_group": "Cmcm", "property": "surface energy and work function", "of": {"face": "(0 0 1)", "termination": "TbGa, with TbGa at 2.03 Å beneath it as cut"}, "method": {"name": "r²SCAN on a slab", "program": "our DFT code", "known_error": "In our r²SCAN tests on four faces of Fe and Ni, work functions were 0.25 to 1.0 eV too low, and Fe's mean surface energy matched measurement; other magnets' are untested."}, "notes": ["The slab was started in the crystal's magnetic order, and no other was tried at the face.", "The surface stress is rough: in our test on one face of a metal, it went from 0.8 to 1.9 N/m with the mesh and the thickness.", "The slab is bare and stoichiometric. A learned potential (PET-OMat) chose its cut and starting positions, from which r²SCAN relaxed it. A reconstruction may have been missed, and no other thickness was tried.", "The remaining notes are on the crystal's structure and ground state.", "Tb is calculated as trivalent, with its 4f electrons held in the core, so their moment and levels are left out. Its PAW file is pslibrary's, regenerated with an added f projector that was set by agreement with VASP."], "caution": "The crystal's structure or ground state is in some doubt; see the notes after the results.", "values": {"surface_energy_J_per_m2": 1.34, "work_function_eV": 3.28, "tensile_surface_stress_averaged_over_directions_N_per_m": 0.9, "outer_atoms_move_out_from_slab_middle_A": {"Tb": -0.08, "Ga": -0.12}}, "structure": {"cell": {"a": 4.334, "b": 10.894, "c": 4.069}, "sites": [["Tb", "4c", 0, 0.1392, 0.25], ["Ga", "4c", 0, 0.4261, 0.25]], "relaxed_in": "r²SCAN", "starting_structure": "a measured one from the Crystallography Open Database", "slab": {"atoms": 12, "thickness_A": 12.2, "surface_cell": {"a": 4.33, "b": 5.86, "gamma": 68.3}}}, "ground_state": {"method": "r²SCAN", "program": "our DFT code", "energy_above_hull_meV_per_atom": 0, "magnetic_order_without_4f_moments": "ferromagnetic"}, "notes_on_the_results": {"notes": ["The cut breaks 16.9 Tb–Ga (3.06 Å), 12.7 Tb–Tb (3.65 to 3.83 Å) and 4.2 Ga–Ga (2.60 Å) bonds per nm², for the two new faces together.", "The remaining notes are on the crystal's structure and ground state.", "DFT often gives a metal weak moments, outside its 4f shells, that the real one lacks, so this one's may not be real. In the real crystal, ordered 4f spins can induce such weak moments, and set their order."]}, "run_times": {"this_property": ["The learned potential PET-OMat, first guess at the structure, which DFT may not use (4 atoms): 7 s on 4 vCPUs (AMD EPYC).", "The learned potential PET-OMat, screening and relaxations of candidate slabs, 3 runs (at most 96 atoms): from 19 s (1 face) to 47 s (12 faces) on 16 vCPUs, summing to 86 s.", "Our DFT code, r²SCAN relaxation in a fixed cell, 3 runs (12 atoms, spin-polarised, cell with vacuum, 4 steps): from 32 s to 1.8 min (both of those: 81 k-points) on 16 vCPUs, summing to 2.9 min.", "Our DFT code, r²SCAN single point, 6 runs (spin-polarised): from 24 s (4 atoms, 2,704 k-points) to 2.5 min (12 atoms, 140 k-points, cell with vacuum) on 16 vCPUs (Intel Xeon), summing to 7.6 min.", "Together these used 3.2 vCPU-hours.", "These runs were for 3 cuts of its faces together."]}}